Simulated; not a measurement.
{"what": "Modifying a surface, as before an etch: added HBr, on bare Si(100), with buckled dimers (p(2×2))", "coverage": "2 HBr molecules in the cell, which is 1.7 per nm², or 1/4 for each (1×1) cell of the unreconstructed face", "series": "The coverage changes, through 1, 2, 4, 6 and 8 in the cell.", "method": "Plane-wave PAW DFT in our DFT code, with a smooth cutoff centred on 570 eV, a Γ-centred 3×3 mesh, a dipole correction, and Gaussian smearing of 0.02 eV, extrapolated to zero. Slabs and gases were relaxed in r²SCAN+rVV10. RPBE, rev-vdW-DF2 and HSE06 are single points on the r²SCAN+rVV10 structures and lattice, and of those only rev-vdW-DF2 has dispersion. The cell keeps the untreated lattice, so a modified layer can be strained. Energies have no zero-point, thermal or spin–orbit terms, and none is a barrier. Each slab's energy had a search for lower electronic states, spin-polarised ones included (a lighter one in HSE06). Each gas is the lowest of a few shapes, in each functional's own lowest spin, which needn't be the measured ground state.", "starting_surface": "H₁₆Si₅₆, over 118.2 Å². The slab was cut from the bulk crystal, with 7 atomic layers and an H-capped back. The lowest 2 layers and their H are held. The p(2×2) buckling stands in for the real face's closely related c(4×2).", "search": "Basin hopping with short anneals, on the learned potentials PET-MAD-XS and PET-MAD-S (1.6), which have no spin, tried 4,446 structures, with the added atoms on the surface, in its bonds and beneath it. The lowest structures on like materials and with other added elements were also tried here, first on a learned potential. The surface's own atoms could move, but none was added or lost. A structure didn't count if a molecule had come off (but for a hydride that hydrogen bonds hold), if two like added atoms had bonded, if one lay among the held atoms, or if it stood over 6 Å above the starting top. DFT calculated 16 of them and relaxed 11, with PET-MAD-S choosing the optimiser's steps. The lowest in this cell needn't be the real surface's form, nor one that it can reach.", "known_errors": "This kind's check against measurements passed for structures, and missed for energies and levels. In r²SCAN+rVV10, 25 bond lengths of adatoms on metals, Si and Ge were off by a mean 1.3% (0.03 Å), and the commonest site was right in all 30 layers, though for I on Ni(100) the lowest structure was a rebuilt one, and not the measured overlayer. It overbound H, O, Cl and I on metals by a mean 12% of the bond to the free atom (0.41 eV in 14 cases, against a mark of 8%), and by 28% in the four with a halogen. On those 14, rev-vdW-DF2 erred by 12% and RPBE by 5%. They take the lowest calculated coverage, which can be below the measured one. In r²SCAN+rVV10, eight changes of a work function, ionisation energy or electron affinity were off by a mean 38% (0.51 eV, against a mark of 25%), and 11 of 12 measured signs were right. The largest error was 87% (2.6 eV), for O on diamond, where the search found a rebuilt layer that the real surface needn't have. No binding energy was checked on a semiconductor. Against nine measured enthalpies of reactions among main-group gases, the bare electronic energies were off by a mean 2% (0.16 eV) in r²SCAN+rVV10, 8% in RPBE, 5% in rev-vdW-DF2 and 2% in HSE06. Against four of tungsten's fluorides, which also lack spin–orbit coupling, r²SCAN+rVV10 overbound by a mean 7% (0.9 eV). Removal energies haven't been checked against measurements, and aren't etch rates. They can jump by several eV between coverages, with how well the hole heals. Of about 1,600 whose remaining atoms another calculation also reached, a fifth were over 10% lower with the rest in its lowest known form. RPBE's removal energies can be far below the others'. In one test each on Si, TiN and HfO₂, relaxing the slabs in RPBE at its own volume raised them by 1, 5 and 19% (up to 0.65 eV), which closed under a fifth of that difference. A second search, twice as hard and from another seed, ended over 0.05 eV a cell above or below the first in 3 of 78 plain overlayers, and in 33 of 76 rebuilt layers. Those 33 differed by a median 3% of the mean reaction energy (0.04 eV), and four by over 10%. On the same structures and one k-point, VASP differed from our DFT code by a mean 0.7% in both 173 reaction energies (0.01 eV) and 100 removal energies (0.03 eV).", "lowest_structure_in_r²SCAN+rVV10": "The added atoms lie on the surface, and break none of its back bonds. Still whole: 0 of the 2 HBr.", "reaction_energies_eV (negative is downhill)": [{"reaction": "HBr(g) → HBr(surface, split or whole)", "mean_from_the_starting_surface": {"r²SCAN+rVV10": -3.03, "RPBE": -2.4, "rev-vdW-DF2": -2.76, "HSE06": -2.84}, "methods_on_its_sign": "they agree", "mean_from_1_to_2_in_the_cell": {"r²SCAN+rVV10": -3.06, "RPBE": -2.43, "rev-vdW-DF2": -2.8, "HSE06": -2.87}}], "taking_off_an_atom": {"about": "The energy to take one atom of the surface into the gas, alone or with ligands from within 5 Å. PET-MAD-S ranked up to 12 unlike atoms that have enough within that reach, mostly with only their own and the nearest others, and DFT relaxed what the easiest of those left behind. That had no further search, so each value is an upper bound on its reaction's energy in this cell. A lone atom was taken from a modified site. Bonds and moves are net changes, since a like atom can drop into the hole. Only these products were tried.", "from_this_surface": [{"leaves_as": "SiBr(g)", "its_unpaired_electrons_in_r²SCAN+rVV10": 1, "energy_eV": {"r²SCAN+rVV10": 5.99, "RPBE": 5.0, "rev-vdW-DF2": 5.53, "HSE06": 5.82}, "methods_on_the_sign": "they agree", "bonds_cut": {"Si–Si": 3, "Si–Br": 1}, "its_ligands": "It had none of its 1 ligand, and took 1 from other atoms.", "atoms_tried": 5, "largest_move_of_the_rest_Å": 0.49}, {"leaves_as": "SiBr₂(g)", "its_unpaired_electrons_in_r²SCAN+rVV10": 0, "energy_eV": {"r²SCAN+rVV10": 5.72, "RPBE": 4.55, "rev-vdW-DF2": 5.24, "HSE06": 5.52}, "methods_on_the_sign": "they agree", "bonds_cut": {"Si–Si": 3, "Si–Br": 2}, "its_ligands": "It had none of its 2 ligands, and took 2 from other atoms.", "atoms_tried": 2, "largest_move_of_the_rest_Å": 0.47, "with_the_rest_in_its_lowest_known_form": {"about": "Another calculation reached a lower structure of the remaining atoms, by taking SiH₄ off the surface with added H (6 in the cell). Getting there from this one may take several hops, which weren't calculated.", "energy_eV": {"r²SCAN+rVV10": 5.53, "RPBE": 4.24, "rev-vdW-DF2": 4.87, "HSE06": 5.28}}}], "from_the_starting_surface": [{"leaves_as": "Si(g)", "its_unpaired_electrons_in_r²SCAN+rVV10": 2, "energy_eV": {"r²SCAN+rVV10": 6.2, "RPBE": 5.56, "rev-vdW-DF2": 5.83, "HSE06": 6.2}, "methods_on_the_sign": "they agree", "bonds_cut": {"Si–Si": 3}, "atoms_tried": 4, "largest_move_of_the_rest_Å": 0.83}]}, "the_modified_layer": {"about": "All in r²SCAN+rVV10, as means over each group. For the surface's own atoms, two numbers are the values before and after the modification. Bonds are judged by distance. A back bond joins two of the starting surface's atoms, other than H and terminal groups, and counts as broken once it's 25% longer or another atom has gone into it. ICOHP (more negative for a stronger covalent bond, and not a bond energy) and the bond order ICOBI come from our DFT code's own, still provisional projection, and compare only between bonds of the same elements. Bader's charges are left out where their basins are in doubt. Löwdin's depend on the projection, and show only trends.", "added_atoms": [{"atoms": "2 Br, bonded to 1 Si", "height_over_those_Å": 2.08, "Bader_charge_e": -0.7, "Löwdin_charge_e": -0.18, "Br–Si": {"length_Å": 2.245, "ICOHP_eV": -6.21, "ICOBI": 0.91}}, {"atoms": "2 H, bonded to 1 Si", "height_over_those_Å": 1.39, "Bader_charge_e": -0.65, "Löwdin_charge_e": -0.03, "H–Si": {"length_Å": 1.489, "ICOHP_eV": -6.11, "ICOBI": 0.94}}], "lowest_and_highest_added_atom_over_the_starting_top_Å": [1.13, 1.77], "mean_distance_to_the_nearest_like_added_atom_Å": {"H": 5.14, "Br": 5.28}, "the_surface's_atoms": [{"atoms": "2 Si, bonded to 1 Br of the added atoms", "rise_Å": -0.31, "Bader_charge_e": [0.32, 0.53], "change_of_Löwdin_charge_e": 0.41, "back_bonds_an_atom": {"before": 3.0, "kept": 3.0}, "kept_back_bonds": {"to": "Si", "length_Å": [2.369, 2.373], "ICOHP_eV": [-5.42, -5.3], "ICOBI": [0.983, 0.895]}}, {"atoms": "2 Si, bonded to 1 H of the added atoms", "rise_Å": 0.47, "Bader_charge_e": [-0.35, 0.77], "change_of_Löwdin_charge_e": -0.08, "back_bonds_an_atom": {"before": 3.0, "kept": 3.0}, "kept_back_bonds": {"to": "Si", "length_Å": [2.334, 2.375], "ICOHP_eV": [-5.75, -5.32], "ICOBI": [1.018, 0.916]}}], "broken_back_bonds_in_the_cell": 0}, "levels_eV": {"about": "The edges are the highest filled and lowest empty levels on the mesh, from the vacuum over the top face. The whole slab's are often states of its untreated back. They are a thin slab's, which may be surface states, and aren't the bulk's ionisation energy or electron affinity.", "edges": {"r²SCAN+rVV10": {"before": {"whole_slab": [-5.34, -4.99]}, "after": {"whole_slab": [-5.47, -4.75]}}, "HSE06": {"before": {"whole_slab": [-5.5, -4.79]}, "after": {"whole_slab": [-5.67, -4.58]}}}, "rise_of_the_vacuum_level_over_the_held_atoms'_potential": {"r²SCAN+rVV10": 0.12, "RPBE": 0.14, "rev-vdW-DF2": 0.14, "HSE06": 0.15}}, "other_structures": {"others_that_r²SCAN+rVV10_relaxed_to_within_0.01_to_0.2_eV_a_cell": 4}, "structure": {"about": "Relaxed in r²SCAN+rVV10, in Cartesian Å, and without its 48 deepest atoms.", "cell": [[10.872, 0.0, 0.0], [0.0, 10.872, 0.0], [0.0, 0.0, 29.0]], "added": ["Br 10.74 2.80 12.99", "Br 0.13 8.07 12.99", "H 2.56 0.16 12.36", "H 8.30 10.71 12.36"], "others": ["Si 3.12 4.99 11.21", "Si 7.75 5.88 11.21", "Si 2.18 0.52 10.96", "Si 8.69 10.36 10.96", "Si 10.37 8.63 10.91", "Si 0.50 2.24 10.91", "Si 4.73 3.47 10.50", "Si 6.15 7.40 10.50", "Si 4.06 6.64 9.79", "Si 6.81 4.23 9.79", "Si 1.49 4.04 9.76", "Si 9.39 6.83 9.76", "Si 3.98 1.40 9.72", "Si 6.89 9.47 9.72", "Si 1.29 9.59 9.72", "Si 9.58 1.28 9.72", "Si 0.00 5.44 8.52", "Si 2.73 8.14 8.50", "Si 8.15 2.73 8.50", "Si 5.44 0.00 8.47", "Si 5.44 5.43 8.25", "Si 2.69 2.73 8.23", "Si 8.19 8.15 8.22", "Si 0.00 0.00 8.22"]}, "run_times": ["r²SCAN+rVV10 relaxation of the starting surface in our DFT code, with other functionals' single points (72 atoms): 426 s on 16 vCPUs (AMD EPYC).", "r²SCAN+rVV10 relaxations of a gas in our DFT code, with other functionals' single points, 4 runs (1 to 3 atoms): 320 to 578 s each on 8 vCPUs (AMD EPYC).", "r²SCAN+rVV10 relaxations with the treatment undone, in our DFT code (72 atoms): 180 s on 16 vCPUs (AMD EPYC 9755).", "r²SCAN+rVV10 relaxations of the surfaces that products leave behind, in our DFT code, with other functionals' single points, 3 runs (71 to 74 atoms): 1,084 to 3,810 s each on 16 vCPUs (AMD EPYC, Intel Xeon).", "HSE06 single points in our DFT code, from r²SCAN+rVV10's states, 2 runs (71 to 73 atoms): 52 to 57 s each on one H200.", "basin hopping on the learned potentials PET-MAD-XS and PET-MAD-S (1.6), 2 runs (76 atoms): 684 to 713 s each on 16 vCPUs (AMD EPYC, Intel Xeon).", "r²SCAN+rVV10 relaxations of a coverage's candidates in our DFT code, with other functionals' single points (76 atoms): 2,105 s on 16 vCPUs (Intel Xeon).", "relaxations with a learned potential, and not DFT, 2 runs (76 atoms): 1 s each on one shared H100.", "HSE06 single points in our DFT code, from r²SCAN+rVV10's states (74 atoms): 31 s on one H100."]}